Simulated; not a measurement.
{"formula": "CsPr2Ag3Te5", "space_group": "Cmcm", "property": "refractive index and optical absorption", "method": {"name": "r²SCAN+rVV10 by independent particles, moved to HSE06's gap, without excitons, local fields, phonons or spin–orbit coupling", "program": "our DFT code", "known_error": "We have no test with 4f electrons held in the core, and in our tests on 54 other crystals with direct gaps over 1.2 eV, it missed the refractive index measured below the gap by 3% on average."}, "notes": ["If p, d or f levels of Te form a band edge, spin–orbit coupling mixes them, which can brighten a weak or forbidden transition, though not one that parity forbids. The 4f electrons of Pr are held in the core, so every transition from or to them is missing, and the real crystal can absorb light below these onsets.", "The onsets share the error of HSE06's gap. In our tests on 80 compounds of Cu or Ag, HSE06 missed the measured gap by 0.35 eV on average, and was usually too narrow.", "The remaining notes are on the crystal's structure and ground state.", "Pr is calculated as trivalent, with its 4f electrons held in the core, so their moment and levels are left out. Its PAW file is pslibrary's, regenerated with an added f projector that was set by agreement with VASP.", "r²SCAN+rVV10 puts Cu's and Ag's filled d levels too high, so such a compound's gap is typically 0.6 to 1.1 eV too narrow, and can close.", "With spin–orbit coupling a gap in r²SCAN+rVV10 is usually too narrow, so it needn't be nearer the real one than the gap without.", "The ground state's values with spin–orbit coupling are our DFT code's without it, plus the changes that VASP finds in r²SCAN, since our DFT code can't add it with our PAW files that hold 4f electrons in the core."], "caution": "Some of these results are doubtful; see the notes after them.", "structure": {"cell": {"a": 4.633, "b": 16.144, "c": 18.944}, "sites": [["Cs", "4c", 0, 0.0584, 0.25], ["Ag", "4c", 0, 0.3395, 0.25], ["Ag", "8f", 0, 0.4144, 0.5269], ["Pr", "8f", 0, 0.1909, 0.5934], ["Te", "4c", 0, 0.7442, 0.25], ["Te", "8f", 0, 0.17, 0.0732], ["Te", "8f", 0, 0.4419, 0.1212]], "relaxed_in": "r²SCAN+rVV10", "starting_structure": "a measured one from the Crystallography Open Database"}, "values": {"refractive_index_at_long_wavelengths": 2.92, "electronic_permittivity": 8.55, "refractive_index_at_589_nm": 3.73, "refractive_index_at_589_nm_by_polarisation": {"along a": 3.74, "along b": 3.6, "along c": 3.84}, "birefringence_at_long_wavelengths": 0.18, "birefringence_at_589_nm": 0.236, "abbe_number": null, "onset_of_direct_absorption_at_1_per_μm_eV": 2.03, "onset_above_band_gap_eV": 0.49, "onset_of_direct_absorption_at_10_per_μm_eV": 2.38, "direct_absorption_at_589_nm_per_μm": 3.4, "efficiency_of_an_ideal_solar_cell_0.5_μm_thick_by_direct_absorption_percent": 16.7}, "ground_state": {"method": "r²SCAN+rVV10", "program": "our DFT code", "energy_above_hull_meV_per_atom": 0, "magnetic_order_without_4f_moments": "none"}, "notes_on_the_results": {"notes": ["Every transition is moved up by 0.38 eV, which makes the least direct gap 1.74 eV, as in HSE06. The band gap in HSE06 is 1.54 eV, and without phonons nothing is absorbed between the two.", "The transition across r²SCAN+rVV10's least direct gap, at Γ, is forbidden or nearly so: its Kane energy 2|p|²/m is under 0.01 eV. The first transition at that point whose mean Kane energy is 1 eV or more lies 0.32 eV higher.", "The polarisations' onsets lie close together: their spread, from where one reaches 1 per μm to where all do, is 0.02 eV.", "Up to 9 eV, the mean ε₂, smoothed by 0.1 eV, has a peak of 12 at 3.2 eV.", "Light of 589 nm lies above the direct gap, so the index there is the real part of a complex one, which we haven't tested and which can change fast with the wavelength. The mean index rises by 0.5962 from 656 to 486 nm, for an Abbe number of 4.6, which doesn't count, since the crystal absorbs at or near those wavelengths.", "Sunlight (AM1.5G) offers 27.8 mA/cm² above the band gap of 1.54 eV, of which a film 500 nm thick on a mirror, with no reflection at its front, absorbs 14.9 by direct transitions. With only the radiative loss of a perfect absorber with that gap, a film's efficiency would be 16.7%.", "Spin–orbit coupling, which is left out, narrows the least direct gap by an estimated 0.19 eV, and may move the onsets by as much. The absorption at 589 nm could then be much stronger.", "The remaining notes are on the crystal's structure and ground state.", "The ground state's band edges weren't searched for again with spin–orbit coupling, so its gap with that may be too wide."]}, "run_times": {"this_property": ["Our DFT code, HSE06 single point with band energies (22 atoms, 20 k-points, bands at 4 k-points): 7.2 min on 32 vCPUs (AMD EPYC).", "Our DFT code, r²SCAN+rVV10 single point with independent-particle optics (22 atoms, 24 k-points, 310 bands, k·p interpolation between the k-points): 5.0 min on 4 vCPUs (AMD EPYC).", "Our DFT code, r²SCAN+rVV10 single point with independent-particle optics (22 atoms, 24 k-points, 1 k-point for the optics, 56 empty bands): 89 s on 4 vCPUs (AMD EPYC).", "Together these used 4.3 vCPU-hours."]}}